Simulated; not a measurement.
{"formula": "Ni2PtGe", "space_group": "P4/mmm", "property": "band gap", "method": {"name": "HSE06, without phonons or spin–orbit coupling", "program": "dft", "known_error": "In our tests HSE06 closed several narrow gaps, of up to 0.3 eV, and an optical one of 0.75 eV. A zero can also be false where the real crystal has a lower symmetry."}, "values": {"band_gap_eV": 0.0, "band_gap_with_spin_orbit_eV": null}, "structure": {"cell": {"a": 3.698, "c": 3.651}, "sites": [["Ni", "2e", 0, 0.5, 0.5], ["Pt", "1a", 0, 0, 0], ["Ge", "1c", 0.5, 0.5, 0]], "relaxed_in": "r²SCAN", "starting_structure": "a calculated one from the Alexandria database"}, "ground_state": {"method": "r²SCAN", "program": "dft", "energy_above_hull_meV_per_atom": 17, "band_gap_eV": 0.0, "band_gap_with_spin_orbit_eV": 0.0, "magnetic_order": "none"}, "notes_on_the_results": {"notes": ["HSE06 with spin–orbit coupling wasn't run, since so plain a metal would have no gap with it either."]}, "run_times": {"this_property": ["HSE06 single point with band energies (4 atoms, 288 k-points, bands at 5 k-points): 11 s on 16 vCPUs (AMD EPYC)."]}}